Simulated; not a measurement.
{"stack_from_the_bottom_up": "Ta-terminated rock-salt TaN(111) | Ru(0001)", "subject": "The electrical resistance and the adhesion of a clean, sharp join of two conductors, as at the floor of a via in a chip's wiring.", "series": ["Sharp joins of Ru and rock-salt TaN (what changes is their faces or their orientation, and with those the strains of the match)", "Sharp joins with Ta-terminated rock-salt TaN(111) (what changes is the other conductor, and with it the match of the lattices)", "Sharp joins with Ru(0001) (what changes is the other conductor, and with it the match of the lattices)"], "method": {"structure": "Plane-wave PAW r²SCAN in our DFT code, at 0 K, with a smooth cutoff centred on 510 eV and no spin–orbit coupling. The slab has 44 atoms and 25 Å², with vacuum beyond it and a dipole correction. Its crystals share one plane lattice, at which each bulk was relaxed along the normal. Each lead's outer planes keep that bulk's spacing, and the upper ones move as one block. The rest was relaxed with 28 k-points in the plane and 0.2 eV of Gaussian smearing, without spin.", "search": "The learned potentials PET-MAD-XS and PET-MAD proposed forms, in 495 relaxations and short anneals. Those varied each crystal's translation and twin, and the number of each lead's atoms at its face (by whole formula units), which come from or go to its bulk. 2 of 2 independent searches ended within 0.01 J/m² of PET-MAD's lowest. r²SCAN relaxed 4 forms, and the lowest that kept both leads' crystals whole is given. The faces, their terminations and orientation, and the repeat were chosen, and not searched. The interfaces were kept sharp, so mixing and reaction weren't tried. A separate search, which let N move, follows the structure.", "resistance": "Landauer transmission at zero bias between two semi-infinite perfect crystals, from plane-wave PAW DFT in our DFT code, in r²SCAN, PBEsol, LAK (the meta-GGA of Lebeda, Aschebrock and Kümmel) and PBEsol+SOC (with spin–orbit coupling), all on one structure. The junction's potential comes from a slab of 95 atoms, with about 15 Å or more of each crystal, k-points that span 38 Å or more, a Gaussian smearing of 0.1 eV and no search for lower electronic states. Each crystal's potential comes from a bulk run of its own. The plane waves fade out smoothly around 510 eV in r²SCAN, 480 eV in PBEsol, 570 eV in LAK and 480 eV in PBEsol+SOC. The conductance per area, G, is averaged over the electrons' energies at 300 K, with the atoms at rest, and is summed over 202 inequivalent k-points in r²SCAN, on a fixed mesh of 20×20. With G₁ and G₂ the perfect crystals' ballistic conductances, the specific resistance is 1/G − (1/G₁ + 1/G₂)/2, a formula that takes the arriving electrons' directions to be randomised. 1 fΩ m² is 10⁻¹⁵ Ω m².", "adhesion": "The work of adhesion parts two materials. A bare lead is left with a perfect, pure face, for which any atoms come from or go to its bulk. Each half keeps the stack's plane lattice, and was shaken and relaxed by r²SCAN, with no search for reconstructions. The energies are single points with 66 k-points and 0.15 eV of smearing, extrapolated to none, each with a search for lower electronic states, which tries other magnetic orders in r²SCAN only. PBEsol and RPBE use r²SCAN's structures, scaled evenly to their own mean volume of the two leads."}, "checks_and_errors": {"resistance": "This method missed its lab check. On sharp joins of 27 pairs of elemental metals, the main method differed from the resistances measured in cold, mostly sputtered multilayers by a factor of 1.8 on average, with 16 too high, and several off by over threefold. A magnet counted by a quarter of the sum of its two spins' resistances. Without the 4 pairs that mix most in those samples the mean factor was 1.6. Where two pairs' measurements differ by over 75%, it ordered them rightly 83% of the time. Through a layer of h-BN it was many orders of magnitude under the one measurement, whose transferred sheet may not have been in clean contact. We found no usable measurement for a conducting liner, a residue or a compound's join. As a second code, SIESTA with TBtrans repeated 88 of our smaller junctions in PBEsol, on the same structures and by the same formula. Of those, 53 had a liner or residue, and 81 were drawn at random. It gave no result on 2 more. It hadn't finished 2 more. Our DFT code's whole resistance differed from SIESTA's by a median 1.9%, and by at most 17%.", "adhesion": "Works of adhesion missed our lab check, on 12 similar pairs, nearly all with Cu. Clean cells at 0 K differed from the measurements, most of which were made hot, by 99% of their size on average (10 too high).", "our_tests_of_these_stacks": "In 12 stacks, longer leads with refined k-points moved the resistance by under 4%, but by 9% through graphene. In eight, denser k-points moved the work by under 1%. Relaxing 4 Å more of each lead moved the work by up to 3%, and the resistance by up to 4% in six joins and by 5, 9 and 21% through three crystalline films. In 12 joins drawn at random, a search of twice the effort from another seed found a form over 0.01 J/m² lower once, by 0.02 J/m². Another orientation can change both values far more. ", "limits": "A real join is often rough, mixed or contaminated. A small repeat has no widely spaced misfit dislocations, and fixes the crystals' orientation and strain. Rock-salt TaN is an exception to that test of the relaxed depth. The given work keeps TaN's Ta face ideal, both in the stack and bare, though the bare face is only a local minimum. "}, "layers_in_r²SCAN": {"lower TaN": {"crystal": "rock salt", "surface_cells": 3, "principal_strains_in_the_plane_percent": [0.2, 0.2], "strain_along_the_normal_percent": -0.3}, "upper Ru": {"crystal": "hcp", "surface_cells": 4, "principal_strains_in_the_plane_percent": [-0.2, -0.2], "strain_along_the_normal_percent": 0.1, "least_angle_between_its_closest_rows_of_metal_atoms_and_those_of_the_crystal_below_deg": 30}, "atoms_added_to_the_lower_and_the_upper_lead's_perfect_face": [0, 0]}, "resistance": {"by_method": {"r²SCAN": {"conductance_per_fOhm_m2": 0.6635, "perfect_crystal's_ballistic_conductance_per_fOhm_m2": {"lower TaN": 1.68, "upper Ru": 1.67}, "percent_of_channels_reflected": {"lower TaN": 60.5, "upper Ru": 60.2}, "percent_that_must_reflect_for_want_of_a_channel_at_the_same_wavevector_of_this_cell": {"lower TaN": 15.0, "upper Ru": 14.0}, "change_in_the_resistance_on_every_other_k_point_percent": 0.1}, "PBEsol": {"conductance_per_fOhm_m2": 0.6807, "perfect_crystal's_ballistic_conductance_per_fOhm_m2": {"lower TaN": 1.68, "upper Ru": 1.66}, "percent_of_channels_reflected": {"lower TaN": 59.5, "upper Ru": 59.0}, "percent_that_must_reflect_for_want_of_a_channel_at_the_same_wavevector_of_this_cell": {"lower TaN": 15.0, "upper Ru": 13.0}, "change_in_the_resistance_on_every_other_k_point_percent": -0.1}, "LAK": {"conductance_per_fOhm_m2": 0.6554, "perfect_crystal's_ballistic_conductance_per_fOhm_m2": {"lower TaN": 1.68, "upper Ru": 1.67}, "percent_of_channels_reflected": {"lower TaN": 60.9, "upper Ru": 60.8}, "percent_that_must_reflect_for_want_of_a_channel_at_the_same_wavevector_of_this_cell": {"lower TaN": 14.0, "upper Ru": 14.0}, "change_in_the_resistance_on_every_other_k_point_percent": 0.1}, "PBEsol+SOC": {"conductance_per_fOhm_m2": 0.6513, "perfect_crystal's_ballistic_conductance_per_fOhm_m2": {"lower TaN": 1.58, "upper Ru": 1.64}, "percent_of_channels_reflected": {"lower TaN": 58.7, "upper Ru": 60.3}, "percent_that_must_reflect_for_want_of_a_channel_at_the_same_wavevector_of_this_cell": {"lower TaN": 12.0, "upper Ru": 16.0}, "change_in_the_resistance_on_every_other_k_point_percent": 0.9}}, "range_across_methods_as_percent_of_their_mean": 6.4, "what_it_adds_to_a_via_of_10_by_10_nm_in_r²SCAN_ohm": 9.09, "specific_resistance_if_the_join_scattered_every_electron_at_random_from_r²SCAN's_leads_fOhm_m2": 0.598, "from_a_separate_search_with_only_the_TaN's_outer_two_planes_free": {"form": "It's that search's lowest form with whole leads, and its interface may differ from the given form's.", "atoms_added_to_the_lower_and_the_upper_lead's_perfect_face": [0, 0]}}, "adhesion": {"lower TaN | upper Ru": {"work_of_adhesion_J_m2": {"r²SCAN": 5.83, "PBEsol": 6.01, "RPBE": 5.04}, "work_functions_of_the_parted_faces_in_r²SCAN_eV": {"lower half": 4.94, "upper half": 4.97}}}, "with_copper_for_comparison": {"Ta-terminated rock-salt TaN(111) | Cu(111)": {"work_of_adhesion_J_m2": {"r²SCAN": 3.99, "PBEsol": 4.25, "RPBE": 3.27}, "notes": ["These values are for the TaN's ideal Ta face. The lowest form that we found with N moved out from beneath such a face (2 N, where each plane has 9 sites) is 0.26 J/m² lower in r²SCAN (6% of that interface's work). Its resistance in fΩ m² is 1.72 in r²SCAN, 1.6 in PBEsol and 1.77 in LAK. Parting that form where it has such N takes 3.04 J/m² in r²SCAN, counted to bare TaN that keeps the moved N, and not to the ideal bare face, which mostly lies higher.", "It's that search's lowest form with whole leads, and its interface may differ from the given form's."]}, "Cu(111) | Ru(0001)": {"work_of_adhesion_J_m2": {"r²SCAN": 3.33, "PBEsol": 3.56, "RPBE": 2.57}}}, "bonds_and_charges_in_r²SCAN": {"lower TaN | upper Ru": {"spacing_of_the_two_first_layers_A": 2.21, "their_ranges_of_heights_A": [0.04, 0.03], "pairs_of_the_two_materials": {"N-Ru": {"shortest_A": 3.63}, "Ta-Ru": {"shortest_A": 2.45, "within_3.48_A": {"per_nm2": 47.6, "mean_A": 2.91}}}, "atoms_at_the_interface": {"lower TaN": {"Ta": {"atoms": 3, "mean_bader_charge_e": 1.39}}, "upper Ru": {"Ru": {"atoms": 4, "mean_bader_charge_e": -0.36}}}}, "the leads' deeper relaxed planes": {"lower TaN": {"N": {"atoms": 6, "mean_bader_charge_e": -1.86}, "Ta": {"atoms": 6, "mean_bader_charge_e": 1.86}}, "upper Ru": {"Ru": {"atoms": 8, "mean_bader_charge_e": 0.0}}}, "net_bader_charge_e_per_nm2": {"lower TaN": 5.8, "upper Ru": -5.8}}, "notes": ["These values are for the TaN's ideal Ta face. The lowest form that we found with N moved out from beneath such a face (1 N, where each plane has 3 sites) is 0.22 J/m² higher in r²SCAN (4% of that interface's work). So small a repeat can't show whether a smaller share would gain."], "structure": {"about": "The relaxed slab. Its first 9 atoms and its next 8 are perfect crystal, which the lower and the upper lead continue.", "cell_A": [[5.3967, 0.0, 0.0], [-2.6984, 4.6737, 0.0], [0.0, 0.0, 33.0]], "atoms_A": [["N", 0.0, 0.0, 9.03], ["N", 0.0, 3.116, 9.03], ["N", 2.698, 1.558, 9.03], ["Ta", 3.598, 0.0, 7.765], ["Ta", -1.799, 3.116, 7.765], ["Ta", 0.899, 1.558, 7.765], ["N", -0.899, 1.558, 6.5], ["N", 1.799, 0.0, 6.5], ["N", 1.799, 3.116, 6.5], ["Ru", 3.049, 3.913, 24.072], ["Ru", 0.35, 3.913, 24.072], ["Ru", 1.7, 1.576, 24.072], ["Ru", 4.398, 1.576, 24.072], ["Ru", 1.7, 0.018, 26.205], ["Ru", 4.398, 0.018, 26.205], ["Ru", 3.049, 2.355, 26.205], ["Ru", 0.35, 2.355, 26.205], ["Ta", 0.737, 4.64, 15.456], ["Ta", 3.496, 3.19, 15.449], ["Ta", 0.813, 1.519, 15.421], ["N", 4.312, 1.561, 14.338], ["N", 1.762, 0.028, 14.009], ["N", 1.736, 3.091, 14.116], ["Ta", 2.76, 1.559, 12.752], ["Ta", 5.264, 0.122, 12.976], ["Ta", -0.129, 2.975, 12.96], ["N", -1.819, 3.303, 11.649], ["N", 0.843, 1.55, 11.632], ["N", 0.874, 4.493, 11.654], ["Ta", 1.867, 3.012, 10.34], ["Ta", 4.373, 1.561, 10.39], ["Ta", 1.863, 0.113, 10.349], ["Ru", 1.696, 0.012, 17.643], ["Ru", 4.522, 0.042, 17.655], ["Ru", 3.013, 2.238, 17.671], ["Ru", 0.277, 2.433, 17.659], ["Ru", 3.064, 3.88, 19.826], ["Ru", 0.369, 3.938, 19.827], ["Ru", 1.663, 1.574, 19.827], ["Ru", 4.396, 1.574, 19.812], ["Ru", 1.698, 0.014, 21.933], ["Ru", 4.406, 0.014, 21.943], ["Ru", 3.044, 2.345, 21.95], ["Ru", 0.344, 2.359, 21.949]]}, "forms_with_N_moved_into_an_interface": {"method": "A separate search moved N from the plane just beneath the Ta face into the interface, and left vacancies. An N counts as moved if it ends beyond the outer Ta plane's mean height. In 225 relaxations, the learned potentials PET-MAD-XS and PET-MAD varied how many moved, their places and the crystals' translation. r²SCAN relaxed their lowest form for 2 counts of moved N. N wasn't taken from deeper planes or dissolved in a neighbour, so a lower form may well exist, and no barrier was calculated. The single points, transmissions and partings are made as for the given form, and the last two only where this one is lower.", "r²SCAN_energy_over_the_lowest_ideal_form_on_the_relaxations'_k_points_J_m2": {"1 N": 0.23, "2 N": 1.23}, "the_lowest": {"form": "At lower TaN | upper Ru, 1 N, for a plane's 3, lies 1.1 Å beyond the mean height of the TaN's outer Ta plane, and 2.1 Å from the nearest atom (Ru) of the other material.", "single_point_energy_over_the_given_form_J_m2": {"r²SCAN": 0.22, "PBEsol": 0.26, "RPBE": 0.23}}}, "run_times": ["r²SCAN relaxation of a bulk crystal, in our DFT code, 2 runs (2 atoms): 6 to 8 s each on 8 vCPUs (AMD EPYC).", "r²SCAN relaxation of the bulk crystals on their common plane lattice, in our DFT code (2 atoms): 30 s on 16 vCPUs (AMD EPYC).", "search for the stack's forms with the learned potentials PET-MAD-XS and PET-MAD, 4 runs (44 atoms): 138 to 424 s each on 16 vCPUs (AMD EPYC, Intel Xeon).", "r²SCAN relaxation of the stack, in our DFT code, 7 runs (44 atoms): 93 to 542 s each on 16 vCPUs (AMD EPYC, Intel Xeon).", "r²SCAN single point, in our DFT code (44 atoms): 30 s on one H200.", "r²SCAN relaxation of one of the parted halves, in our DFT code, 2 runs (20 to 24 atoms): 26 to 81 s each on 16 vCPUs (AMD EPYC).", "r²SCAN single point, in our DFT code, 4 runs (20 to 44 atoms): 209 to 1,347 s each on 16 vCPUs (AMD EPYC, Intel Xeon).", "PBEsol relaxation of a bulk crystal, in our DFT code (2 atoms): 12 s on 16 vCPUs (AMD EPYC).", "PBEsol relaxation of a bulk crystal, in our DFT code (2 atoms): 10 s on 8 vCPUs (AMD EPYC).", "PBEsol single point, in our DFT code, 3 runs (20 to 44 atoms): 75 to 598 s each on 16 vCPUs (AMD EPYC, Intel Xeon).", "RPBE relaxation of a bulk crystal, in our DFT code (2 atoms): 11 s on 16 vCPUs (AMD EPYC).", "RPBE relaxation of a bulk crystal, in our DFT code (2 atoms): 10 s on 8 vCPUs (AMD EPYC).", "RPBE single point, in our DFT code, 3 runs (20 to 44 atoms): 90 to 635 s each on 16 vCPUs (AMD EPYC, Intel Xeon).", "PBEsol single point, in our DFT code (44 atoms): 19 s on one H200.", "RPBE single point, in our DFT code (44 atoms): 22 s on one H200.", "r²SCAN transmission in our DFT code (95 atoms): 44 s on one H200.", "PBEsol transmission in our DFT code (95 atoms): 41 s on one H200.", "LAK transmission in our DFT code (95 atoms): 64 s on one H200.", "PBEsol+SOC transmission in our DFT code (95 atoms): 167 s on one H200.", "search for forms with N moved into an interface with the learned potentials PET-MAD-XS and PET-MAD (44 atoms): 89 s on 16 vCPUs (Intel Xeon).", "r²SCAN relaxation of the stack, in our DFT code, 2 runs (44 atoms): 17 to 36 s each on one H100.", "r²SCAN transmission in our DFT code (86 atoms): 58 s on one H100.", "PBEsol transmission in our DFT code (86 atoms): 45 s on one H100.", "LAK transmission in our DFT code (86 atoms): 56 s on one H100.", "PBEsol+SOC transmission in our DFT code (86 atoms): 235 s on one H100."]}